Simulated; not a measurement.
{"formula": "SrRh2Cu", "space_group": "R3m", "property": "plasma frequency and Fermi velocity", "method": {"name": "r²SCAN", "program": "The DFT code and BoltzTraP2 26.3.1", "known_error": "In our tests on 28 metals, its plasma frequencies missed the measured ones by 13% in the median and were mostly too high, most of all in the magnets Fe and FeSn, at 1.7 and 2.6 times the measured."}, "notes": ["BoltzTraP2 interpolated the bands from 264 irreducible k-points. The sums over the Fermi surface are at 300 K, without spin–orbit coupling. The plasma frequency is Drude's, unscreened. All electrons are taken to have one mean free path λ, which isn't calculated. Correlations that make electrons heavier are left out.", "These are the figures of the magnetic order that is given, and can change much with that order.", "The remaining notes are on the crystal's structure and ground state.", "r²SCAN can give a metal moments that are too large, or that the real one lacks, and can choose the wrong order."], "caution": "The crystal's structure or ground state is in some doubt; see the notes after the results.", "values": {"plasma_frequency_eV": 3.72, "rms_fermi_velocity_1e5_m_per_s": 3.93, "resistivity_times_mean_free_path_1e-16_ohm_m2": 16.1, "lowest_plasma_frequency_eV": 1.91, "highest_plasma_frequency_eV": 4.35, "resistivity_times_mean_free_path_along_best_axis_1e-16_ohm_m2": 11.3, "resistivity_times_mean_free_path_along_worst_axis_1e-16_ohm_m2": 102, "spin_polarisation_of_current_percent": 17}, "structure": {"cell": {"a": 4.319, "c": 15.652}, "sites": [["Sr", "3a", 0, 0, 0], ["Rh", "3a", 0, 0, 0.188], ["Rh", "3a", 0, 0, 0.5119], ["Cu", "3a", 0, 0, 0.8112]], "relaxed_in": "r²SCAN", "starting_structure": "a calculated one from the Alexandria database"}, "ground_state": {"method": "r²SCAN", "program": "dft", "energy_above_hull_meV_per_atom": 57, "magnetic_order": "ferromagnetic", "kind_of_order_is_decided_in_this_method": false}, "notes_on_the_results": {"notes": ["The plasma frequency is 4.35 eV in the ab plane and 1.91 along c, with a root mean square of 3.72.", "The resistivity times λ is 11.3 × 10⁻¹⁶ Ω m² in the ab plane and 102 along c, with a harmonic mean of 16.1.", "The mean plasma frequency is 2.84 eV for the majority spin and 2.40 eV for the minority spin, which add in squares. In these sums the two spins have 0.18 and 0.54 states per eV and atom, with root-mean-square velocities of 5.95 and 2.94 × 10⁵ m/s. With one relaxation time, the current's spin polarisation is 17%, in favour of the majority spin.", "The remaining notes are on the crystal's structure and ground state.", "The magnetic order is undecided, since the lowest states are too close to rank with confidence.", "The ground state leaves out spin–orbit coupling, which is strong on Rh, and can change or remove the moments, and with them the order and any gap."]}, "run_times": {"this_property": ["r²SCAN single point with band energies, 3 runs (4 atoms, 3,200 k-points, spin-polarised): from 18 s (bands at 264 k-points) to 22 s (bands at 111 k-points) on 16 vCPUs (AMD EPYC), summing to 58 s.", "BoltzTraP2, band interpolation and Boltzmann transport, 2 runs (4 atoms, 5 bands): 12 s (111 irreducible k-points) and 13 s (264 irreducible k-points) on 4 vCPUs (AMD EPYC).", "Together these used 17 vCPU-minutes."]}}